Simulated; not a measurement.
{"formula": "HgN2Br2", "space_group": "C2/m", "property": "refractive index and optical absorption", "method": {"name": "r²SCAN+rVV10 by independent particles, moved to HSE06's gap, without excitons, local fields, phonons or spin–orbit coupling", "program": "dft", "known_error": "In our tests on three crystals of molecules or rare-gas atoms the refractive index was 6 to 9% too high, partly because their relaxed cells are denser than the measured ones."}, "notes": ["Local fields, which are strong in a molecule or a molecular ion, would lower the index most along its bonds, and can halve the birefringence. If p, d or f levels of Hg form a band edge, spin–orbit coupling mixes them, which can brighten a weak or forbidden transition, though not one that parity forbids, and can shrink the spread between polarisations.", "The onsets rest on HSE06's gap, which is too narrow in such crystals, and leave out excitons, which lower a real edge and so take back much of that error, or reverse it. In our two tests, that gap lay 0.3 and 0.4 eV above the measured edge of absorption.", "The remaining notes are on the crystal's structure and ground state.", "In a crystal of molecules, the gap in r²SCAN+rVV10 was typically 35 to 45% narrower than by G₀W₀ in our tests."], "caution": "Some of these results are doubtful; see the notes after them.", "structure": {"cell": {"a": 6.597, "b": 4.731, "c": 9.647, "beta": 65.93}, "sites": [["Hg", "2a", 0, 0, 0], ["N", "4i", 0.0685, 0, 0.5181], ["Br", "4i", 0.3968, 0, 0.8178]], "relaxed_in": "r²SCAN+rVV10", "starting_structure": "a calculated one from the Alexandria database"}, "values": {"refractive_index_at_long_wavelengths": 1.85, "electronic_permittivity": 3.42, "refractive_index_at_589_nm": 1.9, "refractive_index_at_589_nm_by_polarisation": {"at 7° from c": 1.8, "along b": 1.8, "nearly perpendicular to the bc plane": 2.08}, "birefringence_at_long_wavelengths": 0.259, "birefringence_at_589_nm": 0.288, "abbe_number": 24, "onset_of_direct_absorption_at_1_per_μm_eV": 4.41, "onset_above_band_gap_eV": 0.38, "onset_of_direct_absorption_at_10_per_μm_eV": 4.68, "direct_absorption_at_589_nm_per_μm": 0, "efficiency_of_an_ideal_solar_cell_0.5_μm_thick_by_direct_absorption_percent": 0.0}, "ground_state": {"method": "r²SCAN+rVV10", "program": "dft", "energy_above_hull_meV_per_atom": 10, "magnetic_order": "none"}, "notes_on_the_results": {"notes": ["Every transition is moved up by 0.78 eV, which makes the least direct gap 4.12 eV, as in HSE06. The band gap in HSE06 is 4.03 eV, and without phonons nothing is absorbed between the two.", "The transition across r²SCAN+rVV10's least direct gap, at Γ, is forbidden or nearly so: its Kane energy 2|p|²/m is under 0.01 eV. The first transition at that point whose mean Kane energy is 1 eV or more lies 0.51 eV higher.", "Some polarisation reaches 1 per μm at 4.29 eV, and at 4.59 eV all of them do, a spread of 0.29 eV. The first polarisation lies along b and the last at 9° from c, 90° apart.", "Up to 11 eV, the mean ε₂, smoothed by 0.1 eV, has peaks of 2.5 at 5.0 eV, 8.2 at 6.7 eV and 3.8 at 8.5 eV.", "Spin–orbit coupling, which is left out, narrows the least direct gap by 0.06 eV, and may move the onsets by as much.", "The remaining notes are on the crystal's structure and ground state.", "The crystal's relaxation moved far from the starting structure."]}, "run_times": {"this_property": ["HSE06 single point with band energies (5 atoms, 42 k-points, bands at 5 k-points): 10 s on 16 vCPUs (Intel Xeon).", "r²SCAN+rVV10 single point with independent-particle optics (5 atoms, 147 k-points, 48 bands, k·p interpolation between the k-points): 44 s on 4 vCPUs (Intel Xeon).", "r²SCAN+rVV10 single point with independent-particle optics (5 atoms, 147 k-points, 1 k-point for the optics, 12 empty bands): 17 s on 4 vCPUs (Intel Xeon).", "Together these used 6.7 vCPU-minutes."]}}